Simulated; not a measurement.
{"formula": "Ba3MnMo2O9", "space_group": "C2", "property": "Bader charges", "method": {"name": "r²SCAN+U (U = 1.7 eV on Mn and 2.7 eV on Mo), with Bader's analysis of the density", "program": "our DFT code", "known_error": "In our tests on over 100 crystals, our DFT code's and VASP's mean charges of an element differed by 0.01 e in the median, and by about 0.3 e at most, in perchlorates, where our DFT code's match a calculation with all the electrons."}, "notes": ["Sites are numbered by element in the order of the structure's list, and are given only where an element's atoms differ by 0.05 e or more.", "A Bader charge is not an oxidation state: in a salt it's usually smaller, and in an alloy it also counts how the atoms share the space.", "Our own script averages the atoms' charges, and gives any maximum of the density on a bond between two like atoms of a non-metal or metalloid to those atoms.", "The remaining notes are on the crystal's structure and ground state.", "The gap in r²SCAN+U may be too narrow, but a U on Mo or W can also open a gap in a crystal that is really a metal.", "r²SCAN+U can choose the wrong magnetic order, or give one to a crystal that really has none.", "With a U, an order of the d orbitals can distort a crystal far more than it really does."], "caution": "The crystal's structure or ground state is in some doubt; see the notes after the results.", "values": {"mean_charges_e": {"Ba": 1.6, "Mn": 1.57, "Mo": 2.59, "O": -1.28}, "charges_of_unlike_sites_e": {"O1": -1.32, "O2": -1.27, "O3": -1.25, "O4": -1.31, "O5": -1.28}, "mean_basin_volumes_Å3": {"Ba": 21.6, "Mn": 9.4, "Mo": 9.3, "O": 12.7}}, "structure": {"cell": {"a": 10.108, "b": 5.763, "c": 7.114, "beta": 90.73}, "sites": [["Ba", "2a", 0, 0, 0], ["Ba", "4c", 0.1666, 0.495, 0.3365], ["Mn", "2b", 0, 0.9997, 0.5], ["Mo", "4c", 0.1658, 0.4944, 0.8281], ["O", "2a", 0, 0.4992, 0], ["O", "4c", 0.0872, 0.2558, 0.6772], ["O", "4c", 0.0896, 0.7346, 0.6865], ["O", "4c", 0.1745, 0.9911, 0.3248], ["O", "4c", 0.2466, 0.2756, 0.0021]], "relaxed_in": "r²SCAN+U (U = 1.7 eV on Mn and 2.7 eV on Mo)", "starting_structure": "a calculated one from the Open Quantum Materials Database"}, "ground_state": {"method": "r²SCAN+U", "program": "our DFT code", "energy_above_hull_meV_per_atom": 11, "magnetic_order": "ferrimagnetic", "kind_of_order_is_decided_in_this_method": false}, "notes_on_the_results": {"notes": ["The remaining notes are on the crystal's structure and ground state.", "The crystal's relaxation began in space group P-3m1 with 15 atoms in the primitive cell, and didn't keep that symmetry.", "The magnetic order is undecided, since the lowest states are too close to rank with confidence.", "The gap depends on the order: in r²SCAN+U and on the same k-points, another state, with opposed spins and no net moment, has a gap that is 0.43 eV wider."]}, "run_times": {"this_property": ["Our DFT code, r²SCAN+U single point with Bader charges (15 atoms, 240 k-points, spin-polarised): 62 s on 16 vCPUs (AMD EPYC)."]}}